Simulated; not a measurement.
{"formula": "TaFe4Al3", "space_group": "P4/mmm", "property": "orbital make-up of the electronic states", "method": {"name": "r²SCAN, with Löwdin's projections of the states", "program": "our DFT code", "known_error": "In our tests on 61 crystals, our DFT code and VASP agreed within 0.05 eV on a centre and 1 point on a share nine times in ten, but another choice of orbitals often changes a share by 10 to 60% of itself, and typically moves a centre by 0.1 eV, or by 0.3 for an early metal's d and 0.7 for a metal's p."}, "notes": ["Our DFT code projects the states on free atoms' orbitals, made orthogonal by Löwdin's method, and our own script averages over energy, so counts and shares are approximate.", "A shell's centre is the mean energy of the middle 80% of its filled states, over all its element's atoms, and its marks are the means around their 10% and 90% points. Its count includes its share of the bonds, so a formally empty shell has one too.", "Energies are from the Fermi level, and states are counted down to −12 eV, or −17 for Ta 5d and Al 3p. A shell may have gaps between its marks, so its centre is a mean and needn't be a level. Weight in a distant band can pull a mark far out, and the centre too.", "Densities of states are of both spins, and are converged to about 5%, except beside narrow peaks and in dips. Those at the Fermi level are averaged over about 0.1 eV, so beside a steep edge they take in its tail.", "The rest of the states lies in shells that aren't named, such as most elements' outer s, or in no orbital, as between the atoms. Most metals' empty p shells aren't projected on, so their neighbours' counts and shares take in part of that weight.", "These states are calculated without spin–orbit coupling, which would split Ta 5d.", "The remaining notes are on the crystal's structure and ground state.", "r²SCAN puts the magnetic metals Cr, Fe and Co too low in energy beside many of their compounds, so one that has been made can seem unstable, most of all where that element is among its competing phases.", "r²SCAN can give a metal moments that are too large, or that the real one lacks, and can choose the wrong order."], "caution": "The crystal's structure or ground state is in some doubt; see the notes after the results.", "structure": {"cell": {"a": 3.031, "c": 11.198}, "sites": [["Ta", "1a", 0, 0, 0], ["Fe", "2h", 0.5, 0.5, 0.1326], ["Fe", "2h", 0.5, 0.5, 0.3872], ["Al", "1b", 0, 0, 0.5], ["Al", "2g", 0, 0, 0.2565]], "relaxed_in": "r²SCAN", "starting_structure": "a calculated one from the Alexandria database"}, "values": {"filled_shells": {"Ta 5d": {"electrons_per_atom": 4.0, "centre_eV": -2.92, "lower_mark_eV": -4.9, "upper_mark_eV": -1.1}, "Fe 3d": {"electrons_per_atom": 6.9, "centre_eV": -2.18, "lower_mark_eV": -4.1, "upper_mark_eV": -0.6}, "Al 3p": {"electrons_per_atom": 2.4, "centre_eV": -3.97, "lower_mark_eV": -7.7, "upper_mark_eV": -1.2}}, "states_at_the_fermi_level_per_eV_per_atom": 0.25, "mean_states_per_eV_per_atom_in_ranges_from_the_fermi_level": {"−1.5 to 0 eV": 0.93, "−0.3 to 0 eV": 0.42, "0 to 0.3 eV": 0.24, "0 to 1.5 eV": 0.63}, "shares_at_the_fermi_level_percent": {"Fe 3d": 62, "Al 3p": 15, "Ta 5d": 9, "the rest": 15}, "states_at_the_fermi_level_per_eV_per_atom_of_its_element": {"Ta 5d": 0.18, "Fe 3d": 0.31, "Al 3p": 0.099}}, "ground_state": {"method": "r²SCAN", "program": "our DFT code", "energy_above_hull_meV_per_atom": 83, "magnetic_order": "antiferromagnetic"}, "notes_on_the_results": {"notes": ["Within 1.5 eV of the Fermi level the density of states, per eV and atom and averaged over about 0.1 eV, is highest (1.24) at the lower end of that range. Within 1.5 eV of the Fermi level it is lowest (0.22) at +0.10 eV.", "The remaining notes are on the crystal's structure and ground state.", "In its magnetic order, a distortion strains the crystal by up to 2.4%, which is averaged out in the structure that is given."]}, "run_times": {"this_property": ["Our DFT code, r²SCAN single point with density of states (16 atoms, 264 k-points, 1,386-point k-mesh for the density of states, spin-polarised): 98 s on 16 vCPUs (AMD EPYC)."]}}